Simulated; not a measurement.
{"formula": "Mg6ZnCoO8", "space_group": "P4/mmm", "property": "magnetic ordering temperature, exchange couplings and magnons", "method": {"name": "r²SCAN linear response, with a classical Monte Carlo", "program": "The DFT code and UppASD 6.0.2"}, "notes": ["The spins are turned slightly, with all the electrons free to relax, and the energy is mapped on E = −Σ J e·e over pairs of unit vectors, so a positive J favours parallel spins.", "The magnons are from linear spin-wave theory without anisotropy.", "The response leaves out the U with which the crystal was relaxed.", "The Curie–Weiss temperature is much rougher than an ordering temperature, and can have the wrong sign where couplings compete.", "A coupling's neighbours are the number of such pairs that an atom of its first site has, on average.", "With the same couplings, quantum spins S would have mean-field and Curie–Weiss temperatures (S + 1)/S times as large as these classical ones.", "The remaining notes are on the crystal's structure and ground state.", "In our tests on oxides, the gap in r²SCAN with a U missed measured ones by 0.5 eV on average, and was about as often too wide as too narrow.", "r²SCAN+U can choose the wrong magnetic order, or give one to a crystal that really has none."], "caution": "Some of these results are doubtful; see the notes after them.", "values": {"neel_temperature_K": 134, "mean_field_temperature_K": 311, "curie_weiss_temperature_K": -300, "model_keeps_the_order": true, "magnon_bandwidth_meV": 57, "fastest_magnon_speed_km_per_s": 26, "slowest_magnon_speed_km_per_s": 0.92, "mean_spins_with_what_they_induce_μB": {"Co": 2.92}, "chief_couplings": [{"pair": "Co–Co", "distance_Å": 4.22, "neighbours": 4, "spins": "opposed", "J_meV": -19.7}, {"pair": "Co–Co", "distance_Å": 5.97, "neighbours": 4, "spins": "parallel", "J_meV": -0.15}, {"pair": "Co–Co", "distance_Å": 8.44, "neighbours": 4, "spins": "parallel", "J_meV": 0.6}, {"pair": "Co–Co", "distance_Å": 8.44, "neighbours": 2, "spins": "parallel", "J_meV": 0.0}]}, "structure": {"cell": {"a": 4.223, "c": 8.436}, "sites": [["Mg", "1a", 0, 0, 0], ["Mg", "1c", 0.5, 0.5, 0], ["Mg", "4i", 0, 0.5, 0.2506], ["Zn", "1b", 0, 0, 0.5], ["Co", "1d", 0.5, 0.5, 0.5], ["O", "2e", 0, 0.5, 0.5], ["O", "2f", 0, 0.5, 0], ["O", "2g", 0, 0, 0.2477], ["O", "2h", 0.5, 0.5, 0.2476]], "relaxed_in": "r²SCAN+U (U = 2.3 eV on Co)", "starting_structure": "a calculated one from the Alexandria database"}, "ground_state": {"method": "r²SCAN+U", "program": "dft", "energy_above_hull_meV_per_atom": 14, "magnetic_order": "antiferromagnetic"}, "notes_on_the_results": {"notes": ["In this calculation it is an insulator.", "All of one atom's couplings add up to: Co +80.4 meV. In such a sum each counts as positive where it favours this order. The model fades them out between 7 and 14 Å, and each sum is of the faded ones, though the chief couplings are given whole. In the model, parallel spins lie 79 meV per spin above this order, with the structure held.", "In the model this order is stable against every small turn, so no spiral, canting or other order lies lower.", "In one direction its order has next to no stiffness, since its layers or chains are hardly coupled or since couplings cancel, and a lone layer or chain of such spins never quite orders. So the Monte Carlo's figure is only an estimate: the temperature at which the order spreads across the finite sample that was simulated, or across one of its layers. Whether and where the real crystal orders would depend on its anisotropy and on quantum fluctuations, which are left out.", "The response is on a k-mesh of 64 points, with a smearing of 0.05 eV."]}, "run_times": {"this_property": ["r²SCAN single point (32 atoms, 60 k-points, spin-polarised, light settings): 19 s on 16 vCPUs (AMD EPYC).", "r²SCAN single point with exchange couplings (32 atoms, 64 k-points, spin-polarised): 2.6 min on 16 vCPUs (Intel Xeon).", "UppASD, classical Heisenberg Monte Carlo temperature scan with the model's ground state and spin waves (2 spins and 78 couplings per cell, supercells of some thousands of spins): 2.1 min on 2 vCPUs (AMD EPYC).", "Together these used 51 vCPU-minutes."]}}